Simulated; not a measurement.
{"property": "adsorption energy", "adsorbate": "Hf(OMe)4", "adsorbate_name": "tetramethoxohafnium", "adsorbate_formula": "C4H12HfO4", "surface": "α-cristobalite SiO₂(101) with 4.9 single silanols per nm²", "series": ["Adsorption of compounds of Hf on α-cristobalite SiO₂(101) with 4.9 single silanols per nm², changing the ligands", "Adsorption of the compounds M(OMe)4 on α-cristobalite SiO₂(101) with 4.9 single silanols per nm², changing the central atom M", "Adsorption of Hf(OMe)4 on hydroxylated crystalline oxides, changing the oxide", "Adsorption of Hf(OMe)4 on the metals, nitrides and oxides that meet in selective deposition, changing the surface"], "definition": "The energy of the slab with one adsorbate, less those of the relaxed clean slab and the free adsorbate, so that a negative one means binding. It has no zero-point, thermal or spin–orbit term.", "method": "Plane-wave PAW DFT, with a dipole correction and Gaussian smearing of 0.01 eV, extrapolated to none. r²SCAN+rVV10 relaxed the slabs at a cutoff of 570 eV with the Γ point. rev-vdW-DF2, RPBE-D3, HSE06-D3 and ωB97M-V are self-consistent single points on those structures, at 510 eV (570 for ωB97M-V). D3 is the dftd3 library's, with zero damping for RPBE and Becke–Johnson damping for HSE06. The free adsorbate is in a box, at Γ, relaxed from a conformer that the learned potential OrbMol chose. The DFT code's cutoffs are the middle of a smooth edge, and its single points have its search for lower electronic states. The slab's runs have no spin, and that with the adsorbate was tested for a magnetic state.", "slab": "The slab was cut from the bulk crystal, with two sheets of tetrahedra. Its lowest layers are held at the bulk's places, and their cut bonds are capped with H. Its top was annealed with the learned potential PET-MAD-S 1.6, and r²SCAN+rVV10 then chose among several forms. Its cell has 64 O, 32 Si and 16 H, and one adsorbate on one side, which is 0.61 per nm².", "search": "The learned potential PET-MAD with D3 and another learned potential proposed poses from 240 starts and 48 further moves. DFT took a few steps in 10 trials, and went on to relax 4. The search was for the whole molecule, and didn't look for its reactions, whose products may lie much lower. Starts were put in contact, so a barrier may lie between the gas and a structure here.", "known_errors": "Against 14 measured energies of small molecules on hydroxylated silica, r²SCAN+rVV10 failed our check. It missed them by 0.51 eV on average (95% of their mean), mostly binding too strongly, and changes between like cases by 0.30 eV (326%). The other methods' errors in the energies were 83% in rev-vdW-DF2, 78% in RPBE-D3, 101% in HSE06-D3 and 93% in ωB97M-V. All but one of those cases set a powder against the best site of a small patch of glass, which has deep hollows and strained Si. They leave out additions across a Si–O bond, by a rule made after the first results. On quartz, the one crystal, r²SCAN+rVV10's error was 5%. None of those adsorbates had Hf. In 76 adsorptions of molecules on silicon and, less often, its oxide and nitride, mostly weak ones, the mean differences from our values corrected to CCSD(T) were 8% (0.05 eV) for r²SCAN+rVV10, 10% for rev-vdW-DF2, 12% for ωB97M-V, 15% for RPBE-D3 and 17% for HSE06-D3. In 70 random cases, two searches that were at least as thorough as this one differed by over 0.05 eV in five (by up to 1.2 eV, or about 50%), and in a sixth only one of them found a minimum with the molecule whole. So a lower structure is missed in a few per cent or more. In 25 cases, 1.3 to 2 times the area moved the energy by 0.02 eV on average (1%), and 0.19 at most. In 27 cases on nine crystalline faces, a slab half as thick again moved it by 0.01 eV on average (1%) and 0.08 at most, but on rutile TiO₂(110) the thickness moved it by up to 0.3 eV (12%).", "notes": ["The energies count from a single molecule, but its vapour can be largely dimers or larger clusters, from which it would bind less strongly."], "adsorption_energy_eV": {"r²SCAN+rVV10": -1.65, "rev-vdW-DF2": -1.35, "RPBE-D3": -1.15, "HSE06-D3": -1.49, "ωB97M-V": -1.54}, "agreement": "The 5 functionals agree on the sign. They span 0.50 eV, or 30% of r²SCAN+rVV10's value.", "log10_of_the_desorption_rate_per_s": {"about": "Only an estimate, which takes the binding energy for the barrier. Its prefactor of 1e16 per second is assumed, and could be off by two or three powers of ten. Each 0.1 eV of error in the energy is about another, and r²SCAN+rVV10 mostly binds too strongly, so the true rate is probably higher, and may lie outside the range. A reaction may come first.", "150 °C": {"r²SCAN+rVV10": -4, "range_over_the_functionals": [-4, 2]}, "300 °C": {"r²SCAN+rVV10": 1, "range_over_the_functionals": [1, 6]}}, "in_r²SCAN+rVV10": {"geometry": {"about": "A bond here is a distance within 0.4 Å of the sum of two covalent radii, or 0.3 Å with H.", "binding": "Its Hf is bonded to 2 O of the surface. It accepts 2 hydrogen bonds.", "bonds_to_the_surface": {"adsorbate Hf (which had bonds to 4 O) to surface O (which had bonds to 1 H and 1 Si)": {"ang": [2.38, 2.46], "bond_index_ICOBI": [0.25, 0.2]}}, "hydrogen_bonds_ang": [{"surface O–H···O": 1.51}, {"surface O–H···O": 1.52}], "height_of_its_lowest_O_over_the_outermost_O_ang": 0.87, "its_most_changed_bonds_free_and_adsorbed_ang": {"Hf–O": [[1.916, 2.061], [1.916, 2.052], [1.916, 1.906], [1.916, 1.909]], "C–O": [[1.391, 1.422], [1.392, 1.422], [1.392, 1.396], [1.391, 1.394]]}, "largest_move_in_the_slab_but_for_H_ang": {"O": 0.32}, "shortest_distance_to_its_periodic_images_ang": 5.7}, "parts_of_the_energy_eV": {"straining_the_slab": 0.71, "straining_the_adsorbate": 1.15, "between_its_periodic_images_without_the_slab": 0.0, "joining_the_two_in_those_shapes": -3.51}, "rVV10's_term_within_the_whole_eV": -0.51, "bader_charges_e": {"net_on_the_adsorbate's_atoms": 0.07, "at_its_closest_bonds_before_and_after": {"adsorbate Hf (which had bonds to 4 O)": [2.65, 2.69], "surface O (which had bonds to 1 H and 1 Si)": [-1.45, -1.44]}}, "dipole_of_the_free_adsorbate_debye": 0.01, "shift_of_the_vacuum_level_on_adsorption_eV": -0.21, "other_relaxed_structures": [{"binding": "Its Hf is bonded to 1 H and 2 O of the surface. It accepts 3 hydrogen bonds.", "closest_bonds": ["adsorbate Hf (which had bonds to 4 O) to surface O (which had bonds to 1 H and 1 Si), 2.36 Å", "adsorbate Hf (which had bonds to 4 O) to surface O (which had bonds to 1 H and 1 Si), 2.41 Å"], "energy_from_the_same_zero_eV": -1.5}], "structure": {"about": "In Å, from the slab's nearest atom, with z along the outward normal.", "cell_ang": [[12.857, 0.0, 0.0], [-2.052, 12.692, 0.0], [0.0, 0.0, 32.0]], "adsorbate": ["Hf 1.27 -2.79 1.06", "C 2.14 0.18 0.82", "O 1.13 -0.79 0.62", "H 1.74 1.03 1.37", "H 2.98 -0.24 1.38", "H 2.52 0.55 -0.14", "C -1.69 -3.40 2.26", "O -0.36 -3.07 2.01", "H -1.75 -4.30 2.88", "H -2.19 -2.58 2.79", "H -2.23 -3.58 1.32", "C 3.04 -2.77 3.78", "O 2.55 -2.68 2.48", "H 2.21 -2.85 4.50", "H 3.62 -1.87 4.03", "H 3.69 -3.64 3.90", "C 0.73 -5.78 0.86", "O 1.58 -4.72 0.43", "H -0.30 -5.63 0.51", "H 1.08 -6.73 0.45", "H 0.72 -5.86 1.95"], "nearest_atoms_of_the_slab": ["H 0.00 0.00 0.00", "H 2.68 -5.44 -0.34", "O 3.08 -2.60 -0.46", "O -0.29 -2.80 -0.83", "O -0.75 0.51 -0.48", "O 3.44 -5.93 -0.82", "H -0.76 -1.96 -0.73", "H 3.67 -3.35 -0.30", "O 2.00 -1.04 -2.25", "O -0.82 -7.21 -1.81", "O 0.84 2.30 -1.79", "O 4.60 -0.88 -1.83", "O 0.34 -4.86 -2.36", "O 1.69 -7.04 -2.58", "Si 3.34 -1.87 -1.93", "O 3.35 2.47 -2.54", "Si 0.22 -6.43 -2.77", "Si 3.22 -6.64 -2.24", "Si -0.42 1.29 -1.86", "Si -0.50 -3.50 -2.32", "Si 1.88 3.11 -2.74", "O 5.01 3.47 -0.75"]}}, "orbital_levels_from_the_vacuum_eV": {"about": "A thin slab's edges differ from a thick crystal's, and may be those of either face. An empty level within 1.2 eV of the vacuum is left out.", "r²SCAN+rVV10": {"clean_slab_over_the_whole_zone": {"highest_filled": -8.31, "lowest_empty": -1.59}, "free_adsorbate": {"highest_filled": -6.27}, "with_the_adsorbate_on_the_mesh": {"highest_filled": -6.44, "lowest_empty": -1.35, "shares_of_those_on_the_adsorbate": [0.96, 0.09]}}, "HSE06": {"clean_slab_over_the_whole_zone": {"highest_filled": -9.17, "lowest_empty": -1.4}, "free_adsorbate": {"highest_filled": -7.11}, "with_the_adsorbate_on_the_mesh": {"highest_filled": -7.27, "shares_of_those_on_the_adsorbate": [0.97]}}}, "runs_below": "They are those on the slab with its adsorbate, and any that ran out of memory. The references' had like inputs, and are left out with their warnings. The first steps were stopped after six on purpose, which the DFT code can call a failure.", "run_times": ["run in the DFT code that needed more memory, 4 runs: 59 to 204 s each on 8 vCPUs (AMD EPYC).", "relaxations with a learned potential, and not DFT (133 atoms): 41 s on one shared H100.", "search for poses with the learned potential PET-MAD-S 1.6.0 and D3 (133 atoms): 1,402 s on 16 vCPUs (AMD EPYC).", "r²SCAN+rVV10 first steps from several poses in the DFT code, 3 runs (133 atoms): 176 to 331 s each on 8 vCPUs (AMD EPYC).", "r²SCAN+rVV10 relaxation, 4 runs (133 atoms): 379 to 604 s each on 8 vCPUs (AMD EPYC, Intel Xeon).", "r²SCAN+rVV10 single point, 3 runs (133 atoms): 74 to 194 s each on 16 vCPUs (AMD EPYC).", "rev-vdW-DF2 and RPBE single points (133 atoms): 47 s on 8 vCPUs (AMD EPYC).", "HSE06 single point (133 atoms): 15 s on one H100.", "ωB97M-V single point (133 atoms): 34 s on one H200."]}